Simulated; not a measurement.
{"reaction": "AlCl2(NHiPr) → AlCl2(NH2) + propene", "what": "Loss of an alkene from NHiPr in dichloro(isopropylamido)aluminium, in the gas", "ligands": {"NHiPr": "isopropylamido", "NH2": "amido"}, "about": "Each species is calculated as one uncharged molecule in vacuum, in its lowest form found, whatever its form in a real solid, liquid or vapour. Molecules are chosen to fill series, and some have never been made.", "series": ["Loss of an alkene from NHiPr in MCl2(NHiPr), in the gas", "Loss of an alkene from X in AlCl2X, in the gas"], "method": {"program": "The DFT code, in Gaussian basis sets, with all electrons and scalar relativity (X2C).", "structures": "Shapes, conformers and spins were searched with the learned potential OrbMol-v2. The lowest few of each spin were then relaxed in PBE0-D3(BJ), which also gave the harmonic vibrations. That used x2c-TZVPPall on C and H, and the energies' basis on other atoms.", "energies": "Single points on those structures, each with a search for lower electronic states, in x2c-TZVPPall (quadruple zeta from K on) with added diffuse functions, and with no counterpoise correction. Open shells are unrestricted, and so is a singlet where that lowers it. Each species has the spin that is lowest in ωB97M-V, which is the main method. ωB97M(2) is a double hybrid.", "CCSD(T)": "On restricted Hartree–Fock orbitals, in x2c-TZVPPall, plus MP2's change on going to x2c-QZVPPall with added diffuse functions. Hf to Hg instead have cc-pwCVTZ-PP and cc-pwCVQZ-PP, with core potentials. The valence is correlated, with any shells just under it, and the rest is frozen. It isn't extrapolated to a complete basis.", "thermal_terms": "An ideal gas at 1 bar, of rigid rotors with PBE0-D3(BJ)'s unscaled harmonic vibrations. The entropy of modes under about 100 cm⁻¹ is damped by Grimme's formula. Only one conformer counts, so entropies and free energies of floppy molecules are rough. All the methods share these terms, and the spin–orbit shift.", "charges_and_bond_orders": "Intrinsic charges and spin populations come from the DFT code's own form of intrinsic atomic orbitals, and bond orders are Wiberg–Mayer indices in similar orbitals.", "spin_orbit_coupling": "Only degenerate radicals' first-order lowering is counted, from their PBE0 orbitals, or for a free atom from the DFT code's built-in PBE atom."}, "check_against_measurements": "This kind of step is unchecked, as the check had no such case. On 16 measured enthalpies of reductive elimination (of H2, CH4, SiH4 or a halogen, mostly from groups 13 and 14), ωB97M-V is off by a mean of 11 kJ/mol (3.7%), and passes the marks that were set beforehand.", "check_of_the_search": "Of 139 random reactions that were searched again, with 2.5 times the effort and other random starts, 0 of 263 species and 2 of 32 saddles came out over 4 kJ/mol lower. The largest fall in a barrier was 41 kJ/mol (13%). The reaction enthalpies moved by a mean of 0.1 kJ/mol (0.04%). That leaves out 1 whose repeat hadn't ended.", "products_less_reactants": {"enthalpy_at_298_K_kJ_per_mol": {"ωB97M-V": 64.0, "PBE0-D3(BJ)": 75.3, "r²SCAN-D4": 66.2, "ωB97M(2)": 67.2, "CCSD(T)": 62.7}, "agreement": "The 5 values agree on its sign. They span 13 kJ/mol, or 20% of ωB97M-V's.", "its_parts_kJ_per_mol": {"ωB97M-V electronic energy": 75.6, "spin–orbit shift": 0.0, "PBE0-D3(BJ) zero-point energy": -14.2, "heating to 298 K": 2.6}, "PBE0-D3(BJ)_entropy_at_298_K_J_per_mol_K": 177, "ωB97M-V_Gibbs_energy_at_1_bar_kJ_per_mol": {"298 K": 11, "500 K": -27, "700 K": -66}, "D3(BJ)_dispersion's_part_of_PBE0's_value_kJ_per_mol": 11.5}, "barrier": {"path": "One step, in the reactant's spin, in which a hydrogen moves from the alkyl group's second carbon to the ligand's donor atom, whose bond to that group breaks. No other mechanism was searched, and one may be faster.", "search": "It's the lowest found in 24 tries with the learned potential OrbMol-v2, refined in PBE0-D3(BJ). Only the potential's own saddle, which lies close by, was followed downhill to both sides.", "check_against_measurements": "This kind of step is unchecked, as the check had no such case. A check on 9 measured activation energies (of β-hydride elimination from alkyls of B, Al and Ga, and of the decay of SiH4, Si2H6 and GeH4) missed its marks, as only 5 gave a saddle in PBE0. With ωB97M-V added for such saddles, 9 of the same cases give one, and ωB97M-V is off by a mean of 10 kJ/mol (6.3%), and most on Si2H6, whose saddle lies under its products. Its changes between like molecules are 83% off, and too few are clear for a verdict.", "from_the_separate_reactants_to_the_saddle_without_tunnelling": {"enthalpy_at_298_K_kJ_per_mol": {"ωB97M-V": 313.8, "PBE0-D3(BJ)": 303.7, "r²SCAN-D4": 300.9, "ωB97M(2)": 319.7, "CCSD(T)": 319.6}, "agreement": "The 5 values agree on its sign. They span 19 kJ/mol, or 6% of ωB97M-V's.", "its_parts_kJ_per_mol": {"ωB97M-V electronic energy": 333.7, "spin–orbit shift": 0.0, "PBE0-D3(BJ) zero-point energy": -19.4, "heating to 298 K": -0.5}, "PBE0-D3(BJ)_entropy_at_298_K_J_per_mol_K": 1, "ωB97M-V_Gibbs_energy_at_1_bar_kJ_per_mol": {"298 K": 313, "500 K": 313, "700 K": 311}, "D3(BJ)_dispersion's_part_of_PBE0's_value_kJ_per_mol": -5.1}, "saddle_in_PBE0-D3(BJ)": {"imaginary_wavenumber_cm⁻¹": 1124, "breaking": [{"bond": "C–H", "length_Å": 1.733, "order": 0.28}, {"bond": "N–C", "length_Å": 1.586, "order": 0.82}], "forming": [{"bond": "N–H", "length_Å": 1.143, "order": 0.57}], "moving_hydrogen's_intrinsic_charge_e": 0.3, "centre's_intrinsic_charge_e": 1.1, "atoms_Å": "Al 0.000 0.000 0.000; Cl 0.657 1.979 -0.009; Cl -1.979 -0.429 -0.445; C 0.297 -0.914 2.372; C 1.474 -1.582 1.685; C 1.434 -3.057 1.767; N 1.216 -1.375 0.135; H 0.189 0.169 2.139; H -0.630 -1.448 2.140; H 0.412 -0.923 3.455; H 2.406 -1.048 1.905; H 0.932 -2.479 0.211; H 0.830 -3.456 2.580; H 2.411 -3.535 1.721; H 2.098 -1.327 -0.364"}}, "rates": {"method": "Transition-state theory for this one path, with no tunnelling or recrossing. It's capped where the step or its reverse would outrun the collisions of hard spheres 5 Å across. It's the forward rate alone, in the high-pressure limit, so a small molecule at a reactor's pressure can be far slower, and a surface far faster. The rates aren't checked against measurements, and an error of 10 kJ/mol changes one 8-fold at 300 °C. The methods share their entropies, whose error can be tenfold too, and isn't in the spread.", "200 °C": {"log10_of_the_rate_per_s": {"ωB97M-V": -21.5, "PBE0-D3(BJ)": -20.4, "r²SCAN-D4": -20.1, "ωB97M(2)": -22.2, "CCSD(T)": -22.2}, "spread_across_methods_in_powers_of_ten": 2.1, "in_ωB97M-V": {"set_by": "the saddle", "ΔH_kJ_per_mol": 314, "log10_of_the_prefactor_of_exp(−ΔH/RT)_per_s": 13.2}}, "300 °C": {"log10_of_the_rate_per_s": {"ωB97M-V": -15.4, "PBE0-D3(BJ)": -14.4, "r²SCAN-D4": -14.2, "ωB97M(2)": -15.9, "CCSD(T)": -15.9}, "spread_across_methods_in_powers_of_ten": 1.7, "in_ωB97M-V": {"set_by": "the saddle", "ΔH_kJ_per_mol": 314, "log10_of_the_prefactor_of_exp(−ΔH/RT)_per_s": 13.3}}, "400 °C": {"log10_of_the_rate_per_s": {"ωB97M-V": -11.0, "PBE0-D3(BJ)": -10.2, "r²SCAN-D4": -10.0, "ωB97M(2)": -11.5, "CCSD(T)": -11.5}, "spread_across_methods_in_powers_of_ten": 1.5, "in_ωB97M-V": {"set_by": "the saddle", "ΔH_kJ_per_mol": 314, "log10_of_the_prefactor_of_exp(−ΔH/RT)_per_s": 13.4}}}, "species": [{"species": "AlCl2(NHiPr)", "name": "dichloro(isopropylamido)aluminium", "formula": "C3H8AlCl2N", "spin": "singlet", "starts_relaxed": {"by the learned potential": 32, "by DFT, until clearly higher": 2}, "in_PBE0-D3(BJ)": {"bonds_to_the_centre": [{"ligand": "Cl", "count": 2, "distances_Å": {"Al–Cl": 2.083}, "bond_order": 0.94, "relaxed_force_constant_N_per_m": 267, "ligand's_intrinsic_charge_e": -0.37}, {"ligand": "NHiPr", "count": 1, "distances_Å": {"Al–N": 1.746}, "bond_order": 0.94, "relaxed_force_constant_N_per_m": 429, "ligand's_intrinsic_charge_e": -0.35}], "angles_degrees": {"Cl–Al–Cl": [120], "Cl–Al–N": [120]}, "centre's_charge_e": {"intrinsic": 1.09, "Bader": 2.41}, "dipole_moment_D": 2.46, "highest_filled_level_eV": -7.29, "orbital_gap_eV": 6.4, "zero_point_energy_kJ_per_mol": 300.1, "entropy_at_298_K_J_per_mol_K": 410, "strongest_harmonic_infrared_bands_[cm⁻¹,km/mol]": [[536, 71], [611, 174], [1149, 79], [1198, 95], [1433, 69]], "atoms_Å": "Al 0.000 0.000 0.000; Cl -0.750 1.944 -0.007; Cl -0.851 -1.448 -1.233; C 3.472 -1.616 0.812; C 2.003 -1.707 1.195; C 1.832 -2.243 2.608; N 1.340 -0.419 1.037; H 3.994 -0.917 1.472; H 3.962 -2.588 0.899; H 3.585 -1.262 -0.213; H 1.513 -2.403 0.505; H 0.776 -2.335 2.863; H 2.303 -3.222 2.718; H 2.296 -1.565 3.331; H 1.743 0.290 1.634"}}, {"species": "AlCl2(NH2)", "name": "amidodichloroaluminium", "formula": "H2AlCl2N", "spin": "singlet", "starts_relaxed": {"by the learned potential": 24, "by DFT, until clearly higher": 3}, "in_PBE0-D3(BJ)": {"bonds_to_the_centre": [{"ligand": "Cl", "count": 2, "distances_Å": {"Al–Cl": 2.081}, "bond_order": 0.94, "relaxed_force_constant_N_per_m": 270, "ligand's_intrinsic_charge_e": -0.37}, {"ligand": "NH2", "count": 1, "distances_Å": {"Al–N": 1.746}, "bond_order": 0.94, "relaxed_force_constant_N_per_m": 431, "ligand's_intrinsic_charge_e": -0.39}], "angles_degrees": {"Cl–Al–Cl": [120], "Cl–Al–N": [120]}, "centre's_charge_e": {"intrinsic": 1.13, "Bader": 2.42}, "dipole_moment_D": 2.25, "highest_filled_level_eV": -8.08, "orbital_gap_eV": 7.06, "zero_point_energy_kJ_per_mol": 76.6, "entropy_at_298_K_J_per_mol_K": 323, "strongest_harmonic_infrared_bands_[cm⁻¹,km/mol]": [[393, 144], [579, 68], [711, 183], [871, 128], [1558, 55]], "atoms_Å": "Al 0.000 0.000 0.000; Cl -0.448 1.103 -1.706; Cl 1.855 -0.925 0.185; N -1.181 -0.150 1.277; H -2.096 0.267 1.260; H -1.037 -0.666 2.128"}}, {"species": "propene", "name": "propene", "formula": "C3H6", "smiles": "C=CC", "spin": "singlet"}], "run_times": ["search over shapes, conformers and spins, with the learned potential OrbMol-v2, 3 runs (6 to 15 atoms): 18 to 108 s each on 4 vCPUs (AMD EPYC).", "PBE0-D3(BJ) relaxations and vibrations, in the DFT code (15 atoms): 142 s on 8 vCPUs (AMD EPYC).", "single points in four functionals, with PBE0's charges and bond orders, in the DFT code, 2 runs (15 atoms): 82 to 90 s each on 8 vCPUs (AMD EPYC).", "PBE0-D3(BJ) relaxations and vibrations, in the DFT code, 2 runs (6 to 9 atoms): 12 to 92 s each on 4 vCPUs (AMD EPYC).", "single points in four functionals, with PBE0's charges and bond orders, in the DFT code, 2 runs (6 to 9 atoms): 27 to 37 s each on 4 vCPUs (AMD EPYC).", "CCSD(T) in a triple-zeta basis, and MP2 in a quadruple-zeta one, in the DFT code, 2 runs (15 atoms): 126 to 160 s each on 16 vCPUs (AMD EPYC).", "CCSD(T) in a triple-zeta basis, and MP2 in a quadruple-zeta one, in the DFT code, 2 runs (6 to 9 atoms): 7 to 8 s each on 8 vCPUs (AMD EPYC).", "search for the saddle point, with the learned potential OrbMol-v2 (15 atoms): 266 s on 4 vCPUs (AMD EPYC).", "PBE0-D3(BJ) saddle search and vibrations, in the DFT code (15 atoms): 110 s on 8 vCPUs (AMD EPYC)."]}